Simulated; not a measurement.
{"formula": "Li4Ge", "space_group": "P2_13", "property": "Bader charges", "method": {"name": "r²SCAN, with Bader's analysis of the density", "program": "our DFT code", "known_error": "In our tests on over 100 crystals, our DFT code's and VASP's mean charges of an element differed by 0.01 e in the median, and by about 0.3 e at most, in perchlorates, where our DFT code's match a calculation with all the electrons."}, "notes": ["A Bader charge is not an oxidation state: in a salt it's usually smaller, and in an alloy it also counts how the atoms share the space.", "Our own script averages the atoms' charges, and gives any maximum of the density on a bond between two like atoms of a non-metal or metalloid to those atoms."], "caution": "The crystal's structure or ground state is in some doubt; see the notes after the results.", "values": {"mean_charges_e": {"Li": 0.84, "Ge": -3.37}, "mean_basin_volumes_Å3": {"Li": 4.1, "Ge": 64.4}}, "structure": {"cell": {"a": 6.866}, "sites": [["Li", "4a", 0.3135, 0.3135, 0.3135], ["Li", "12b", 0.0666, 0.6242, 0.2041], ["Ge", "4a", 0.9502, 0.9502, 0.9502]], "relaxed_in": "r²SCAN", "starting_structure": "a calculated one from the Open Quantum Materials Database"}, "ground_state": {"method": "r²SCAN", "program": "our DFT code", "energy_above_hull_meV_per_atom": 3, "magnetic_order": "none"}, "notes_on_the_results": {"notes": ["The remaining notes are on the crystal's structure and ground state.", "In r²SCAN, a gap as narrow as this crystal's is often half the real one, or less."]}, "run_times": {"this_property": ["Our DFT code, r²SCAN single point with Bader charges (20 atoms, 128 k-points): 30 s on 4 vCPUs (Intel Xeon)."]}}